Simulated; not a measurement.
{"formula": "KNbB2O6", "space_group": "Pmn2_1", "property": "effective masses", "method": {"name": "r²SCAN without spin–orbit coupling or phonons, as the bare bands' conductivity masses, averaged over each edge's carriers at 300 K", "program": "The DFT code and BoltzTraP2 26.3.1", "known_error": "In our tests against HSE06 with spin–orbit coupling, r²SCAN's mean masses were 8% off for the electrons of 12 semiconductors and 13% off for the holes of nine, which were mostly too light."}, "notes": ["A carrier's mass is the harmonic mean over directions.", "The distance to the next band is the least at one k-point, among the states within 0.1 eV of the edge.", "Coordinates of k are in the reciprocal axes of the conventional cell.", "The remaining notes are on the crystal's structure and ground state.", "In a wide-gap oxide of Ti, V, Nb, Ta, Mo or W, the gap in r²SCAN is typically 0 to 15% below the measured edge of absorption, by our tests."], "caution": "The crystal's structure or ground state is in some doubt; see the notes after the results.", "values": {"electron_mass_mₑ": 1.5, "electron_masses_by_direction_mₑ": {"along b": 0.89, "along c": 2.0, "along a": 3.2}, "electron_density_of_states_mass_mₑ": 1.7, "effective_density_of_conduction_states_at_300_K_per_cm3": 5.7e+19, "conduction_bottom_at": "Γ", "distance_to_the_next_conduction_band_eV": 0.16, "hole_mass_mₑ": 2.3, "hole_masses_by_direction_mₑ": {"along b": 1.8, "along c": 2.3, "along a": 3.5}, "hole_density_of_states_mass_mₑ": 5.8, "effective_density_of_valence_states_at_300_K_per_cm3": 3.5e+20, "valence_top_at": "zone-boundary point k = (0, 0.5, 0)", "distance_to_the_next_valence_band_eV": 0.0}, "structure": {"cell": {"a": 7.423, "b": 3.975, "c": 9.182}, "sites": [["K", "2a", 0, 0.0192, 0], ["Nb", "2a", 0, 0.2876, 0.3931], ["B", "4b", 0.1659, 0.5168, 0.6822], ["O", "2a", 0, 0.5461, 0.7538], ["O", "2a", 0, 0.8369, 0.3935], ["O", "4b", 0.1828, 0.3559, 0.5531], ["O", "4b", 0.1913, 0.3342, 0.2474]], "relaxed_in": "r²SCAN", "starting_structure": "a calculated one from the Materials Project"}, "ground_state": {"method": "r²SCAN", "program": "dft", "energy_above_hull_meV_per_atom": 10, "magnetic_order": "none"}, "notes_on_the_results": {"notes": ["The remaining notes are on the crystal's structure and ground state.", "The crystal's relaxation moved far from the starting structure."]}, "run_times": {"this_property": ["r²SCAN single point with band energies, 6 runs (20 atoms, 40 k-points): from 11 s (bands at 46 k-points) to 20 s (bands at 320 k-points) on 16 vCPUs, summing to 91 s.", "r²SCAN single point with band energies (20 atoms, 40 k-points, bands at 1 k-point): 17 s on 4 vCPUs (Intel Xeon).", "BoltzTraP2, band interpolation and Boltzmann transport (20 atoms, 10 bands, 588 irreducible k-points): 16 s on 4 vCPUs (AMD EPYC).", "Together these used 26 vCPU-minutes."]}}